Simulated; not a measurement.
{"formula": "Sm", "space_group": "R-3m", "property": "sound speeds, the Debye temperature, and rough estimates of the thermal conductivity", "method": {"name": "Christoffel's equation for sound, starting from the crystal as relaxed in vdW-DF3-opt2", "program": "VASP 6.6.1", "run_in": "vdW-DF3-opt2", "by_quantity": ["Debye temperature, longitudinal speed of sound, transverse speed of sound: vdW-DF3-opt2, from the elastic constants"], "in_general": "The elastic constants, from strained cells in the ground state's own method, give the speeds and the Debye temperature. Cahill's model gives the conductivity of a glass, and Slack's formula a rough one for the crystal, with no scattering calculated and the anharmonicity guessed from Poisson's ratio. In our test on 51 measured crystals, with r²SCAN's elastic constants, Slack's was typically off by a factor of 2.6, either way. The ground state's own program gives the stresses. Our own scripts fit the elastic constants to them, and apply the published formulas.", "caveats": ["Our PAW files hold the 4f electrons of Sm in the core, as those of a trivalent ion, so its 4f moments and levels are left out unless a method treats that shell by name."]}, "structure": {"cell": {"a": 3.594, "c": 25.943}, "sites": [["Sm", "3a", 0, 0, 0], ["Sm", "6c", 0, 0, 0.2226]], "relaxed_in": "vdW-DF3-opt2", "starting_structure": "a measured one from the Crystallography Open Database"}, "values": {"longitudinal_sound_speed_of_a_polycrystal_in_km/s": 3.04, "shear_sound_speed_of_a_polycrystal_in_km/s": 1.75, "Debye_mean_of_the_sound_speeds_in_km/s": 1.94, "highest_sound_speed_in_any_direction_in_km/s": 3.23, "lowest_sound_speed_in_any_direction_in_km/s": 1.57, "acoustic_impedance_of_a_polycrystal_in_MRayl": 23.5, "Debye_temperature_from_the_elastic_constants_in_K": 181, "least_lattice_thermal_conductivity_at_300_K_by_Cahill's_model_in_W/(m_K)": 0.35, "lattice_thermal_conductivity_at_300_K_by_Slack's_formula_in_W/(m_K)": null}, "notes_on_the_results": {"notes": ["Sound, from the elastic constants by VASP's vdW-DF3-opt2: in a polycrystal 3.04 km/s lengthwise and 1.75 in shear, from a bulk modulus of 39.8 GPa, a shear modulus of 23.8 GPa and a density of 7.74 g/cm³. Its acoustic impedance is 23.5 MRayl.", "The three waves' speeds in km/s are 3.09, 1.85 and 1.57 along a; 3.23, 1.64 and 1.64 along c. Over all directions they range from 1.57 to 3.23.", "Debye temperature: 181 K, from a mean speed of 1.94 km/s, which is over the single crystal's directions and weights the slowest waves most.", "Cahill's model gives 0.35 W/(m K) at 300 K for the conductivity that its lattice would have as a glass, which is roughly the least that it could have.", "In vdW-DF3-opt2 it is a metal, whose electrons carry and scatter heat, so Slack's estimate is left out."]}, "run_times": {"this_calculation": ["The learned potential PET-OMat, finite-difference Hessian to precondition DFT's relaxation, 4 runs (3 atoms): 8 to 10 s each on 4 vCPUs (Intel Xeon), summing to 36 s.", "VASP, vdW-DF3-opt2 relaxation in a fixed cell for the elastic constants, 4 runs (3 atoms, 21×21×21 k-mesh): from 20 min (2 steps) to 29 min (3 steps) on 16 vCPUs, summing to 92 min.", "Together these used 25 vCPU-hours."]}}